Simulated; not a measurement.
{"formula": "La4GeSe3", "space_group": "I4/mmm", "property": "surface energy and work function", "of": {"face": "(1 0 0)", "termination": "La4GeSe3, with La4GeSe3 at 3.06 Å beneath it as cut"}, "method": {"name": "r²SCAN+rVV10 on a slab", "program": "dft", "known_error": "In our r²SCAN tests, work functions were 0.2 eV too low on average and up to 0.7 (37 faces of 16 crystals), and five elements' mean surface energies within 21% of measurement; compounds' are untested."}, "notes": ["The surface stress is rough: in our test on one face of a metal, it went from 0.8 to 1.9 N/m with the mesh and the thickness.", "The cut breaks 8.0 La–Se (3.06 Å) and 2.7 La–Ge (3.06 Å) bonds per nm², for the two new faces together.", "The slab is bare and stoichiometric. A learned potential (PET-OMat) chose its cut and starting positions, from which r²SCAN+rVV10 relaxed it. A reconstruction may have been missed, and no other thickness was tried."], "structure": {"cell": {"a": 6.123, "c": 12.289}, "sites": [["La", "4c", 0, 0.5, 0], ["La", "4e", 0, 0, 0.2456], ["Ge", "2a", 0, 0, 0], ["Se", "2b", 0, 0, 0.5], ["Se", "4d", 0, 0.5, 0.25]], "relaxed_in": "r²SCAN+rVV10", "starting_structure": "a calculated one from the Alexandria database", "slab": {"atoms": 32, "thickness_A": 12.2, "surface_cell": {"a": 6.12, "b": 12.29, "gamma": 90.0}}}, "values": {"surface_energy_J_per_m2": 0.76, "work_function_eV": 2.62, "tensile_surface_stress_averaged_over_directions_N_per_m": 1.0, "outer_atoms_move_out_from_slab_middle_A": {"La": -0.13, "Se": 0.08, "Ge": 0.0}}, "ground_state": {"method": "r²SCAN+rVV10", "program": "dft", "energy_above_hull_meV_per_atom": 0, "magnetic_order": "none"}, "run_times": {"this_property": ["The learned potential PET-OMat, first guess at the structure, which DFT may not use (8 atoms): 8 s on 4 vCPUs (Intel Xeon).", "The learned potential PET-OMat, screening and relaxations of candidate slabs, 3 runs (at most 112 atoms): from 21 s (1 face) to 93 s (12 faces) on 16 vCPUs, summing to 2.4 min.", "r²SCAN+rVV10 relaxation in a fixed cell, 4 runs (cell with vacuum): from 39 s (24 atoms, 36 k-points, 5 steps) to 93 s (48 atoms, 18 k-points, 5 steps) on 16 vCPUs, summing to 4.0 min.", "r²SCAN+rVV10 single point, 8 runs: from 27 s (8 atoms, 891 k-points) to 3.0 min (48 atoms, 36 k-points, cell with vacuum) on 16 vCPUs (Intel Xeon), summing to 9.7 min.", "Together these used 4.3 vCPU-hours.", "These runs were for 4 cuts of its faces together."]}}